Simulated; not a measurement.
{"formula": "Rb2Bi2(SeO3)3F2", "space_group": "Cm", "property": "barrier to an ion's migration", "of": {"ion": "Rb", "charge": 1, "mechanism": "vacancy", "path": "the easiest that leads in all three directions"}, "method": {"name": "r²SCAN in a supercell, on paths from nudged elastic bands in the learned potential PET-MAD", "program": "The DFT code, with UPET 0.3.1 and ASE 3.30 for the paths", "known_error": ""}, "notes": ["The barrier is the least energy, above the lowest form of one isolated vacancy, at which the hops that were found join into one network in three directions. The energy to make the vacancy, its binding to other defects, and zero-point motion are left out.", "The supercell has 72 atoms and repeats every 9.8 Å, with the crystal's lattice held. The vacancy is made by removing Rb⁺, against a uniform background charge, so no polaron goes with it.", "The potential's own figures and the size corrections come from structures that the learned potential PET-MAD relaxed and DFT didn't. The potential was trained on r²SCAN, and has no notion of charge.", "Each energy has its own size correction, for the strain between the defect and its periodic copies, which the potential finds in a cell of 288 atoms. By a sum over point charges, the charge's interaction with its copies makes the barrier too high by about 1.0 eV divided by the static permittivity, which wasn't calculated.", "An element's sites are numbered in the order in which the structure lists them.", "The search follows a limited number of forms and hops, and can miss a lower path.", "Fixed settings of the search for hops, unless a run says otherwise: BFGS relaxes the defect's forms to 0.015 eV/Å or for 150 steps, whichever comes first. Each hop is first relaxed halfway along, in up to 5 of the roomiest ways past the atoms in between. Only hops that may bear on a barrier, and a few more, get a band, by one of those ways. Another way gets one only if its middle lies below that band's top, so a lower way can be missed. A band starts with 5 to 9 images between its ends, and has springs of 1 eV/Å² and the improved tangent. FIRE moves it to 0.3 eV/Å or for 25 steps, and then, with its top image climbing and looser limits for the others, to 0.04 eV/Å or for 80 steps. A band that passes a resting place is split there. A top image that hasn't settled is then moved on its own, by BFGS. A hop is given up if its ends relax to other places, if over 0.12 eV/Å is left on its top image, or if an atom jumps over 2.2 Å between images. In a larger cell BFGS relaxes each form and saddle to 0.01 eV/Å or for 110 steps, with a saddle kept from moving along its unstable mode, or along its band if none is found. It counts as lost there if its fastest atom's distance to one of its 4 nearest neighbours changes by over 0.3 Å. Any band still running 120 minutes into the search is stopped, and so is any relaxation at 180 minutes.", "Fixed settings of the denser bands in PET-MAD: up to 12 hops that still have no saddle, and may decide the easiest path or the barrier that was asked for, get such bands from two starts, and keep the lower. Those have 7 to 35 images between their ends, whatever number the run has set, and springs of 5 eV/Å². FIRE moves them whole for up to 250 steps, and only then do their top images climb, by BFGS. They are given up 220 minutes into the search, and in this potential the search's other two limits on time are 180 minutes longer than usual.", "Fixed settings of DFT's correction of a hop: it takes up to 10 quasi-Newton steps, which start from the potential's force constants and move no atom over 0.2 Å. They end once the next is predicted to change the energy by under 0.02 eV, or 0.06 after the last that is allowed, and that change is added. A saddle whose first forces reach 0.15 eV/Å (rms) is also tested by a step off it, if any step is left.", "The values leave out spin–orbit coupling.", "The remaining notes are on the crystal's structure and ground state.", "With spin–orbit coupling a gap in r²SCAN is usually too narrow, so it needn't be nearer the real one than the gap without."], "structure": {"cell": {"a": 13.189, "b": 5.971, "c": 7.719, "beta": 92.91}, "sites": [["Rb", "2a", 0, 0, 0], ["Rb", "2a", 0.4246, 0, 0.3419], ["Bi", "2a", 0.1151, 0, 0.5226], ["Bi", "2a", 0.7115, 0, 0.1821], ["Se", "2a", 0.3088, 0, 0.8973], ["Se", "2a", 0.6117, 0, 0.7498], ["Se", "2a", 0.8432, 0, 0.5623], ["O", "2a", 0.1878, 0, 0.8135], ["O", "2a", 0.5843, 0, 0.9635], ["O", "2a", 0.9415, 0, 0.4246], ["O", "4b", 0.0378, 0.2849, 0.6683], ["O", "4b", 0.2723, 0.2842, 0.4775], ["O", "4b", 0.3092, 0.2237, 0.0357], ["F", "4b", 0.0973, 0.2522, 0.2669]], "relaxed_in": "r²SCAN", "starting_structure": "a measured one from the Crystallography Open Database"}, "values": {"barrier_in_all_three_directions_eV": 2.93, "hops_calculated_in_DFT": [{"between": "Rb2 and Rb1", "length_Å": 6.07, "direction": "in the ac plane", "saddle_above_the_lowest_form_eV": 2.29}, {"between": "Rb2 and Rb1", "length_Å": 5.93, "saddle_above_the_lowest_form_eV": 2.93}], "energy_above_the_lowest_form_eV": {"Rb2": 0.0, "Rb1": 0.01}, "neighbours_of_the_moving_ion": {"at_the_limiting_saddle": "2 O at 2.55 to 2.86 Å, 1 more O at 2.98 Å and 3 Se at 3.01 to 3.18 Å", "nearest_other_atom_there": "O at 3.26 Å", "nearest_O_when_it_is_on_its_lattice_site": "8 at 2.93 to 3.40 Å"}, "size_correction_in_the_barrier_eV": -0.13, "by_the_learned_potential_alone": {"barrier_in_all_three_directions_eV": 2.72, "energies_along_the_limiting_hop_without_size_correction_eV": [0.01, 0.28, 0.44, 1.2, 2.27, 2.85, 2.35, 1.39, 0.59, 0.31, 0.0], "limiting_hop_bows_by_Å": 0.6}}, "ground_state": {"method": "r²SCAN", "program": "dft", "energy_above_hull_meV_per_atom": 0, "magnetic_order": "none"}, "notes_on_the_results": {"notes": ["As the potential relaxes it, without DFT, the vacancy is lowest at Rb1. It is 0.01 eV higher at Rb2.", "For the lowest vacancy and the other form, DFT's energy is that of a structure which the potential relaxed and DFT didn't, since DFT's forces on it were already small. The path also needs 1 other kind of hop, with a lower saddle, which this calculation left to the potential. The search tries no hop longer than 6.3 Å, and the 2.93 eV hop is nearly that long, so it may have missed a lower path.", "On the potential's vacancy and saddle, r²SCAN found forces of 0.09 eV/Å (rms). Relaxing the saddle in r²SCAN moved atoms by up to 0.09 Å. That took 1 step for the saddle.", "Of 5 candidate hops, the potential has a finished band for each. With no correction for the cell's size, it has the limiting hop's top at 2.85 eV. The lowest hops that this calculation left to the potential are one from Rb2 to Rb1, of 4.14 Å, with its top at 0.82 eV; one from Rb1 to Rb1, of 5.97 Å along b, at 2.90 eV; one from Rb2 to Rb2, of 5.97 Å along b, at 3.23 eV.", "The easiest path, which crosses the crystal along b, takes 0.91 eV, by a calculation that rests partly on structures which only the potential relaxed.", "In the supercell the potential has 0.82 eV for the saddle that limits its own easiest path, and on the same structures, with no atom moved, a second potential, PET-OMat, has 0.77 eV.", "The remaining notes are on the crystal's structure and ground state.", "Without spin–orbit coupling, a wide gap in r²SCAN of an oxide of Bi is typically within about 10% of the measured edge of absorption."]}, "run_times": {"this_property": ["The learned potential PET-MAD, relaxations and nudged elastic bands for a vacancy's hops, then single points of the smaller cell in PET-OMat (71 atoms, at least 5 paths, minima and saddles relaxed again with 287 atoms): 13 min on 16 vCPUs (AMD EPYC).", "The learned potential PET-MAD, finite-difference Hessian to precondition DFT's steps, 4 runs (71 atoms): 51 to 84 s each on 4 vCPUs, summing to 4.5 min.", "r²SCAN single point, 6 runs (71 atoms, 1 k-point, charged cell): 26 to 31 s each on 4 vCPUs, summing to 2.9 min.", "Together these used 4.0 vCPU-hours."]}}